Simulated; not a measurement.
{"formula": "Rb2Tl3GaBr6", "space_group": "C2/m", "property": "relaxed structure and formation energy", "method": {"name": "r²SCAN+rVV10", "program": "our DFT code"}, "notes": ["A learned potential took the relaxation's first steps, and DFT finished it. No distortion of lower symmetry was looked for, except any that an order of spins or orbitals brings, so the crystal may be unstable against one.", "The values with spin–orbit coupling rest on a further run, with no atom moved. All the others leave it out. In our tests on six compounds, our DFT code and VASP differed by 0.01 eV per atom on average in the coupling's effect on the formation energy.", "The hull is built from a list of measured and predicted phases of these elements, in the same method. Most of those were relaxed by a learned potential and then loosely by DFT, which in a few left the potential's cell as it was.", "Without spin–orbit coupling, which lowers free atoms of Tl, Pb, Bi and Po, the cohesive energy is too high.", "A label such as Tl1 counts that element's sites, in the structure's order.", "The formation energy is relative to bcc Rb, hcp Tl, α-Ga and solid Br₂.", "Our list of phases has no other structure of this formula, so none was compared.", "Without spin–orbit coupling, the gap in r²SCAN+rVV10 of a halide of Tl or Pb is typically about 10% too narrow.", "With spin–orbit coupling a gap in r²SCAN+rVV10 is usually too narrow, so it needn't be nearer the real one than the gap without."], "values": {"formation_energy_eV_per_atom": -1.187, "energy_above_hull_meV_per_atom": 74, "cohesive_energy_eV_per_atom": 2.91, "band_gap_eV": 2.76, "gap_is_direct": false, "least_direct_gap_eV": 2.81, "density_g_per_cm3": 5.08, "volume_Å3_per_atom": 36.28, "magnetic_order": "none", "formation_energy_with_spin_orbit_eV_per_atom": -1.143, "band_gap_with_spin_orbit_eV": 2.64, "least_direct_gap_with_spin_orbit_eV": 2.66, "dimensions_of_bonding": 3, "is_polar": false, "nearest_neighbours_Å": {"Ga–Br": 3.12, "Tl–Br": 3.26, "Rb–Br": 3.34}, "neighbours": {"Rb": "6 Br at 3.34 to 3.39 Å [RbBr₆ octahedron]", "Tl1": "6 Br (2 at 3.29 and 4 at 3.39 Å) [TlBr₆ octahedron]", "Tl2": "6 Br at 3.26 to 3.44 Å [TlBr₆ octahedron, angles 85 to 94°]", "Ga": "6 Br (2 at 3.12 and 4 at 3.24 Å) [GaBr₆ octahedron]", "Br1": "1 Ga at 3.12 Å, 3 Tl (2 at 3.27 and 1 at 3.44 Å) and 2 Rb at 3.34 Å", "Br2": "3 Tl (1 at 3.29 and 2 at 3.30 Å) and 3 Rb (2 at 3.36 and 1 at 3.39 Å)", "Br3": "2 Ga at 3.24 Å, 3 Tl (1 at 3.26 and 2 at 3.39 Å) and 1 Rb at 3.35 Å"}, "lowest_mixture_of_other_formulas": [{"formula": "TlBr", "space_group": "Pm-3m", "share_of_atoms": 0.5, "formation_energy_eV_per_atom": -0.954, "structure_is_from": "the Materials Project"}, {"formula": "RbBr", "space_group": "Pm-3m", "share_of_atoms": 0.25, "formation_energy_eV_per_atom": -1.985, "structure_is_from": "the Materials Project"}, {"formula": "RbGaBr3", "space_group": "P2_1/c", "share_of_atoms": 0.208, "formation_energy_eV_per_atom": -1.383, "structure_is_from": "Alexandria"}, {"formula": "Ga", "share_of_atoms": 0.042}], "energy_above_that_mixture_meV_per_atom": 74}, "structure": {"cell": {"a": 20.388, "b": 4.684, "c": 9.372, "beta": 103.35}, "sites": [["Rb", "4i", 0.3367, 0, 0.1693], ["Tl", "2a", 0, 0, 0], ["Tl", "4i", 0.3305, 0, 0.6612], ["Ga", "2c", 0, 0, 0.5], ["Br", "4i", 0.1572, 0, 0.5745], ["Br", "4i", 0.1656, 0, 0.0887], ["Br", "4i", 0.4947, 0, 0.736]], "relaxed_in": "r²SCAN+rVV10", "before_relaxation": {"source": "a calculated one from the Alexandria database", "space_group": "C2/m", "cell": {"a": 20.853, "b": 4.793, "c": 9.577, "beta": 102.97}, "sites": [["Rb", "4i", 0.3353, 0, 0.173], ["Tl", "2a", 0, 0, 0], ["Tl", "4i", 0.3339, 0, 0.6653], ["Ga", "2c", 0, 0, 0.5], ["Br", "4i", 0.1576, 0, 0.5707], ["Br", "4i", 0.1642, 0, 0.0842], ["Br", "4i", 0.4966, 0, 0.736]]}}, "notes_on_the_results": {"notes": ["Through its 6 Br, Tl1 shares edges with 6 Tl and 2 Ga, and corners with 4 Ga. Through its 6 Br, Tl2 shares edges with 6 Tl and 2 Ga, and a corner with 1 Ga. Through its 6 Br, Ga shares edges with 6 Tl and 2 Ga, and corners with 6 Tl. That count leaves out Rb.", "The RbBr in the mixture lies 3 meV per atom below its usual form, which is in space group Fm-3m (COD 9009737).", "No moments survive from a start with parallel spins.", "The band gap is indirect, from a point near k = (0, 0.5, 0) to the zone-boundary point k = (1, 0, 0). The least direct gap lies at the zone-boundary point k = (0.5, 0.5, 0). Here k is in the reciprocal axes of the conventional cell."], "on_the_method": {"known_error": "On compounds with a large volume per atom in our tests, it missed measured formation enthalpies by 0.06 eV per atom and volumes by 1.7% on average. Its competing phases and elements may have used any of our builds. Put on one zero, their energies agreed within 0.13 meV per atom in nine of ten, but about one magnetic run in fifty ended in another state."}}, "run_times": {"relaxation_and_ground_state": ["The learned potential PET-MAD, first guess at the structure, which DFT may not use (12 atoms): 18 s on 4 vCPUs (Intel Xeon).", "Our DFT code, r²SCAN+rVV10 single point, 2 runs (12 atoms): 9 s (15 k-points) and 14 s (25 k-points, spin-polarised) on 4 vCPUs (Intel Xeon).", "Our DFT code, r²SCAN+rVV10 relaxation, 2 runs (12 atoms): 13 s (25 k-points, 7 steps) and 19 s (96 k-points, 2 steps) on 16 vCPUs (Intel Xeon).", "Our DFT code, r²SCAN+rVV10 single point with band energies, 2 runs (12 atoms, 24 k-points): 11 s (bands at 56 k-points) and 15 s (bands at 75 k-points) on 16 vCPUs (Intel Xeon).", "Our DFT code, r²SCAN+rVV10+SOC single point with band energies, 2 runs (12 atoms, 15 k-points): 8 s (bands at 11 k-points) and 19 s (with a search for the band edges over many further k-points) on 16 vCPUs (Intel Xeon).", "Together these used 25 vCPU-minutes."]}}